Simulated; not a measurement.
{"formula": "MoNi2Pt9", "space_group": "P4/mmm", "property": "Bader charges", "method": {"name": "r²SCAN, with Bader's analysis of the density", "program": "our DFT code", "known_error": "In our tests on over 100 crystals, our DFT code's and VASP's mean charges of an element differed by 0.01 e in the median, and by about 0.3 e at most, in perchlorates, where our DFT code's match a calculation with all the electrons."}, "notes": ["Sites are numbered by element in the order of the structure's list, and are given only where an element's atoms differ by 0.05 e or more.", "A Bader charge is not an oxidation state: in a salt it's usually smaller, and in an alloy it also counts how the atoms share the space.", "Our own script averages the atoms' charges, and gives any maximum of the density on a bond between two like atoms of a non-metal or metalloid to those atoms.", "Electrons between the atoms, as in an electride, count as an atom's unless the density has a maximum there.", "The values leave out spin–orbit coupling.", "The remaining notes are on the crystal's structure and ground state.", "r²SCAN can give a metal moments that are too large, or that the real one lacks, and can choose the wrong order."], "caution": "The crystal's structure or ground state is in some doubt; see the notes after the results.", "values": {"mean_charges_e": {"Mo": 1.3, "Ni": 0.53, "Pt": -0.26}, "charges_of_unlike_sites_e": {"Pt1": -0.38, "Pt2": -0.19, "Pt3": -0.21, "Pt4": -0.29}, "mean_basin_volumes_Å3": {"Mo": 11.9, "Ni": 10.2, "Pt": 16.0}}, "structure": {"cell": {"a": 3.889, "c": 11.646}, "sites": [["Mo", "1a", 0, 0, 0], ["Ni", "2g", 0, 0, 0.3397], ["Pt", "1c", 0.5, 0.5, 0], ["Pt", "2e", 0, 0.5, 0.5], ["Pt", "2h", 0.5, 0.5, 0.3345], ["Pt", "4i", 0, 0.5, 0.1672]], "relaxed_in": "r²SCAN", "starting_structure": "a calculated one from the Alexandria database"}, "ground_state": {"method": "r²SCAN", "program": "our DFT code", "energy_above_hull_meV_per_atom": 30, "magnetic_order": "ferromagnetic", "kind_of_order_is_decided_in_this_method": false}, "notes_on_the_results": {"notes": ["The remaining notes are on the crystal's structure and ground state.", "A distortion to a lower symmetry shifts atoms by up to 0.03 Å, which is averaged out in the structure that is given."]}, "run_times": {"this_property": ["Our DFT code, r²SCAN single point with Bader charges (48 atoms, 192 k-points, spin-polarised): 49 min on 16 vCPUs (AMD EPYC)."]}}